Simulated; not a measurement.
{"formula": "Mg3Ta2Al18", "space_group": "Fd-3m", "property": "surface energy and work function", "of": {"face": "(1 1 0)", "terminations": ["Mg2TaAl4, with 3 Al at 1.38 Å beneath it as cut", "3 Al, with 2 Al at 0.11 Å beneath it as cut"]}, "method": {"name": "r²SCAN on a slab", "program": "dft", "known_error": "In our r²SCAN tests, work functions were 0.2 eV too low on average and up to 0.7 (37 faces of 16 crystals), and five elements' mean surface energies within 21% of measurement; compounds' are untested."}, "notes": ["The surface stress is rough: in our test on one face of a metal, it went from 0.8 to 1.9 N/m with the mesh and the thickness.", "The cut breaks 26.1 Al–Al (2.72 to 3.01 Å), 17.0 Mg–Al (3.13 to 3.22 Å), 6.5 Ta–Al (2.61 to 2.88 Å) and 1.3 Mg–Mg (3.19 Å) bonds per nm², for the two new faces together.", "The slab's two sides differ, so its energy and stress are their means, and any pair of numbers is in the order of the terminations.", "The slab is bare and stoichiometric. A learned potential (PET-OMat) chose its cut and starting positions, from which r²SCAN relaxed it, with its middle held. A reconstruction may have been missed, and no other thickness was tried.", "The values leave out spin–orbit coupling."], "structure": {"origin_choice": 2, "cell": {"a": 14.723}, "sites": [["Mg", "8a", 0.125, 0.125, 0.125], ["Mg", "16c", 0, 0, 0], ["Ta", "16d", 0.5, 0.5, 0.5], ["Al", "48f", 0.4828, 0.125, 0.125], ["Al", "96g", 0.0593, 0.0593, 0.3231]], "relaxed_in": "r²SCAN", "starting_structure": "a calculated one from the Materials Project", "slab": {"atoms": 92, "thickness_A": 10.4, "surface_cell": {"a": 10.41, "b": 14.72, "gamma": 90.0}}}, "values": {"mean_surface_energy_J_per_m2": 1.36, "work_function_eV": [4.16, 4.15], "mean_tensile_surface_stress_averaged_over_directions_N_per_m": 1.2, "outer_atoms_move_out_from_slab_middle_A": [{"Al": {"least": -0.14, "greatest": 0.27}, "Mg": -0.23, "Ta": -0.12}, {"Al": -0.14}]}, "ground_state": {"method": "r²SCAN", "program": "dft", "energy_above_hull_meV_per_atom": 0, "magnetic_order": "none"}, "notes_on_the_results": {"notes": ["Another cut of this face gives 1.38 J/m², as the mean of its two sides."]}, "run_times": {"this_property": ["The learned potential PET-OMat, first guess at the structure, which DFT may not use (46 atoms): 10 s on 4 vCPUs (AMD EPYC).", "The learned potential PET-OMat, screening and relaxations of candidate slabs, 4 runs: from 67 s (at most 112 atoms, 1 face) to 5.0 min (at most 200 atoms, 4 faces) on 16 vCPUs, summing to 9.5 min.", "r²SCAN relaxation in a fixed cell, 6 runs (92 atoms, cell with vacuum): from 53 s (16 k-points, 6 steps) to 1.8 min (12 k-points, 6 steps) on 16 vCPUs (AMD EPYC), summing to 8.0 min.", "r²SCAN single point, 9 runs: from 51 s (92 atoms, 36 k-points, cell with vacuum) to 1.8 min (46 atoms, 312 k-points) on 16 vCPUs (AMD EPYC), summing to 12 min.", "Together these used 7.9 vCPU-hours.", "These runs were for 6 cuts of its faces together."]}}